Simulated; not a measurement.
{"formula": "Ba3ZnTiWO9", "space_group": "P6_3mc", "property": "piezoelectric response", "method": {"name": "r²SCAN, from the Berry phases and stresses of strained cells, the Born charges and the vibrations at Γ, at 0 K", "program": "dft", "known_error": "In our tests of r²SCAN on three crystals like wurtzite, d₃₃ was 2 to 20% from the measured one, and a soft crystal's coefficients, or those whose electrons' and atoms' parts largely cancel, can be much further off."}, "notes": ["The coefficients are the independent ones of one domain, in Voigt's notation, with x along a and y in the plane of a and b. e is for a held strain, and d for a free crystal. Both change sign in the inverted crystal.", "The values leave out spin–orbit coupling.", "The remaining notes are on the crystal's structure and ground state.", "In a wide-gap oxide of Ti, V, Nb, Ta, Mo or W, the gap in r²SCAN is typically 0 to 15% below the measured edge of absorption, by our tests."], "caution": "Some of these results are doubtful; see the notes after them.", "values": {"largest_longitudinal_e_C_per_m2": 0.32, "largest_longitudinal_d_pC_per_N": 3.0, "largest_shear_d_pC_per_N": 7.0, "size_of_hydrostatic_d_pC_per_N": 1.5, "largest_longitudinal_g_mV_m_per_N": 13.9, "largest_thickness_coupling_k2_percent": 0.3, "largest_shear_thickness_coupling_k2_percent": 1.0, "largest_clamped_film_e31f_C_per_m2": 0.38, "largest_harvesting_figure_GPa": 0.71, "e_C_per_m2": {"e15": -0.28, "e31": -0.28, "e33": 0.02}, "d_pC_per_N": {"d15": -7.0, "d31": -1.1, "d33": 0.7}, "elastic_constants_GPa": {"C11": 201, "C12": 96.4, "C13": 68.2, "C33": 242, "C44": 39.4}}, "structure": {"cell": {"a": 5.81, "c": 14.192}, "sites": [["Ba", "2a", 0, 0, 0], ["Ba", "2b", "1/3", "2/3", 0.1476], ["Ba", "2b", "1/3", "2/3", 0.8382], ["Zn", "2a", 0, 0, 0.2413], ["Ti", "2b", "1/3", "2/3", 0.6022], ["W", "2b", "1/3", "2/3", 0.4017], ["O", "6c", 0.1717, 0.8283, 0.662], ["O", "6c", 0.1741, 0.8259, 0.3329], ["O", "6c", 0.4823, 0.5177, 0.4925]], "relaxed_in": "r²SCAN", "starting_structure": "a calculated one from the Materials Project"}, "ground_state": {"method": "r²SCAN", "program": "dft", "energy_above_hull_meV_per_atom": 9, "magnetic_order": "none"}, "notes_on_the_results": {"notes": ["The longitudinal e is largest in size along any direction 55° from c, at −0.32 C/m². Of that, −0.05 comes from the electrons with the atoms held, and −0.27 from the atoms' shifts, to which the vibration at 199 cm⁻¹ (38% O, 35% Zn and 18% Ti, by kinetic energy) gives −0.16.", "A plate's most nearly longitudinal thickness vibration has a coupling k² of up to 0.3%, with the plate's normal along any direction 55° from c. Along it, the static permittivity with the cell held is 24.3, and the stiffness against stretching is 182 GPa. A shear thickness vibration's k² is up to 1.0%, with the normal along any direction normal to c. Its motion is along (x, y, z) = (0.00, 0.00, 1.00) if the normal lies along x, with an e of 0.28 C/m² in size and a stiffness at zero field of 39.4 GPa. The static permittivity along that normal is 22.3.", "In a film that its substrate holds in the plane, the transverse coefficient e₃₁,f, which is the charge on its faces for a stretch in the plane, is up to 0.38 C/m² in size, with the film's normal along any direction 65° from c. With that normal, e₃₁,f is +0.38 C/m² for a stretch along (x, y, z) = (−0.41, 0.00, 0.91) if the normal lies between x and z, against +0.01 for one across that. Of the +0.38, +0.09 comes from the electrons with the atoms held, and +0.29 from the atoms' shifts, to which the vibration at 199 cm⁻¹ (38% O, 35% Zn and 18% Ti, by kinetic energy) gives +0.28. The harvesting figure e₃₁,f²/ε is up to 0.71 GPa, with the normal along any direction 66° from c, where the film's relative permittivity is 23.4.", "In size, the largest longitudinal d is 3.0 pC/N, along any direction 56° from c. The largest voltage coefficient g of a plate with electrodes on its faces, which is d over the free crystal's permittivity, both along its normal, is 13.9 mV m/N, along any direction 58° from c. The largest shear coefficient of any cut is 7.0 pC/N in size, with the field along any direction normal to c, and the shear in a plane that contains the field. The hydrostatic coefficient, which is the polarisation that an equal pressure on all sides gives, is 1.5 pC/N in size. For a field along the polar axis, in whichever sense gives the larger result, the least of the three principal strain coefficients is −0.7 pC/N. That is no further from zero than its error of 0.8 pC/N, so its sign isn't settled."]}, "run_times": {"this_property": ["r²SCAN DFPT Γ-point phonons, permittivity and Born charges with their ground state (30 atoms, 32 k-points, further k-points of its own for the field's response): 94 s on 16 vCPUs (AMD EPYC).", "r²SCAN single point with Berry-phase polarisation, 3 runs (30 atoms, 50 k-points): 27 to 30 s each on 4 vCPUs (AMD EPYC), summing to 86 s.", "r²SCAN single point with Berry-phase polarisation, 2 runs (30 atoms, 50 k-points): 15 to 16 s each on 16 vCPUs (AMD EPYC).", "Together these used 39 vCPU-minutes."]}}